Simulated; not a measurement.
{"formula": "Tl2Mg(SO4)2·6H2O", "space_group": "P2_1/c", "property": "orbital make-up of the electronic states", "method": {"name": "r²SCAN, with Löwdin's projections of the states", "program": "our DFT code", "known_error": "In our tests on 61 crystals, our DFT code and VASP agreed within 0.05 eV on a centre and 1 point on a share nine times in ten, but another choice of orbitals often changes a share by 10 to 60% of itself, and typically moves a centre by 0.1 eV, or by 0.3 for an early metal's d and 0.7 for a metal's p."}, "notes": ["Our DFT code projects the states on free atoms' orbitals, made orthogonal by Löwdin's method, and our own script averages over energy, so counts and shares are approximate.", "A shell's centre is the mean energy of the middle 80% of its filled states, over all its element's atoms, and its marks are the means around their 10% and 90% points. Its count includes its share of the bonds, so a formally empty shell has one too.", "What a shell has below the lowest energy that is counted, as in the 2s bands of N, O and F, is left out, so its count can be short.", "Energies are from the valence-band top, and states are counted down to −12 eV, or −17 for Tl 6s. A shell may have gaps between its marks, so its centre is a mean and needn't be a level. Weight in a distant band can pull a mark far out, and the centre too.", "The shares of the highest filled and the lowest empty state are means over any states that are degenerate with them. Those within 0.3 eV can differ, since a flatter band nearby can outweigh that state.", "The rest of the states lies in shells that aren't named, such as most elements' outer s, or in no orbital, as between the atoms. Most metals' empty p shells aren't projected on, so their neighbours' counts and shares take in part of that weight.", "These states are calculated without spin–orbit coupling, which would split Tl 6p.", "The remaining notes are on the crystal's structure and ground state.", "The gap in r²SCAN is typically 20 to 30% too narrow, by our tests.", "With spin–orbit coupling a gap in r²SCAN is usually too narrow, so it needn't be nearer the real one than the gap without."], "caution": "The crystal's structure or ground state is in some doubt; see the notes after the results.", "structure": {"cell": {"a": 6.206, "b": 12.352, "c": 9.184, "beta": 105.94}, "sites": [["Tl", "4e", 0.3475, 0.1498, 0.6313], ["Mg", "2a", 0, 0, 0], ["H", "4e", 0.007, 0.6888, 0.6458], ["H", "4e", 0.0716, 0.5985, 0.7701], ["H", "4e", 0.0906, 0.1249, 0.2469], ["H", "4e", 0.3215, 0.0913, 0.2182], ["H", "4e", 0.3273, 0.6441, 0.5242], ["H", "4e", 0.3426, 0.5596, 0.4018], ["S", "4e", 0.2676, 0.6346, 0.0927], ["O", "4e", 0.021, 0.1129, 0.8336], ["O", "4e", 0.0544, 0.6738, 0.1189], ["O", "4e", 0.1637, 0.1076, 0.1682], ["O", "4e", 0.2219, 0.5695, 0.9525], ["O", "4e", 0.2968, 0.5681, 0.4949], ["O", "4e", 0.389, 0.5652, 0.222], ["O", "4e", 0.4126, 0.7283, 0.0831]], "relaxed_in": "r²SCAN", "starting_structure": "a calculated one from the Materials Project"}, "values": {"filled_shells": {"Tl 6s": {"electrons_per_atom": 2.0, "centre_eV": -2.22, "lower_mark_eV": -4.2, "upper_mark_eV": -0.2}, "Tl 6p": {"electrons_per_atom": 0.4, "centre_eV": -2.89, "lower_mark_eV": -7.2, "upper_mark_eV": -1.0}, "H 1s": {"electrons_per_atom": 0.4, "centre_eV": -6.99, "lower_mark_eV": -8.2, "upper_mark_eV": -4.3}, "S 3p": {"electrons_per_atom": 1.2, "centre_eV": -5.85, "lower_mark_eV": -7.2, "upper_mark_eV": -4.0}, "O 2p": {"electrons_per_atom": 5.0, "centre_eV": -3.18, "lower_mark_eV": -7.1, "upper_mark_eV": -0.5}}, "shares_within_0.3_eV_of_the_valence_band_top_percent": {"O 2p": 83, "Tl 6s": 15, "the rest": 1}, "shares_within_0.3_eV_of_the_conduction_band_bottom_percent": {"Tl 6p": 80, "O 2p": 4, "H 1s": 4, "the rest": 12}, "shares_of_the_highest_filled_state_percent": {"O 2p": 78, "Tl 6s": 20, "the rest": 1}, "shares_of_the_lowest_empty_state_percent": {"Tl 6p": 79, "H 1s": 4, "O 2p": 3, "the rest": 13}}, "ground_state": {"method": "r²SCAN", "program": "our DFT code", "energy_above_hull_meV_per_atom": 0, "magnetic_order": "none"}, "notes_on_the_results": {"notes": ["The remaining notes are on the crystal's structure and ground state.", "The ground state's band edges weren't searched for again with spin–orbit coupling, so its gap with that may be too wide."]}, "run_times": {"this_property": ["Our DFT code, r²SCAN single point with density of states (62 atoms, 45 k-points, 350-point k-mesh for the density of states): 2.2 min on 16 vCPUs (AMD EPYC)."]}}